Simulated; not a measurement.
{"material": "Al₃Sc(111) on AlF₃(11−20) (rhombohedral trifluoride structure)", "family": "metal films on oxides and halides", "design": {"metal": "Al3Sc(111)", "substrate": "AlF3(11-20)"}, "interface": "Al₃Sc(111) on AlF₃(11−20) (rhombohedral trifluoride structure)", "metal_structure": "L1₂", "model": "A clean film on a clean face, at 0 K. It is strained to a common cell with at least six of its atoms to a layer, and never to a smaller one or a multiple of that, even where the two lattices match, so it usually meets the face at many different sites. The work of adhesion is the work to part them, or twice the metal's surface energy if that is less. The contact angle follows from it by the Young–Dupré equation.", "method": "r²SCAN+rVV10 with PAW at 450 eV, in the DFT code. The learned potential PET-MAD searched for the face's reconstruction and the film's placing, and DFT relaxed the lowest that it found, with the ceramic's lower half held and the film's outer layers rigid. There is no dipole correction. Each material's crystal and surface energy, and an insulator's band edges, were calculated once beforehand, and aren't among this design's timed runs.", "check_against_measurements": {"summary": "The work of adhesion was compared with published wetting, mostly read at second hand (Harding 1970, Ogino 1973, Li 1992, Gladkikh 2015, and others). Nearly all is of liquid drops, whose works were divided by 0.78, the median ratio of the liquids' measured tensions to the calculated surface energies. On 46 pairs, changes were 0.73 J/m² off, against 0.84 for predicting none, but changes of substrate alone were no better than predicting none, and Fe, Co and Ni on silica came out about 1 J/m² too low. So the least change is supported only for a change of metal. A single contact angle, fitted to all pairs, does better, at 0.60. Pairs that reacted in the laboratory were left out, though some are allowed here, such as Ti on MgO. The angle was not scored, and the height and the barrier are unchecked. Three pairs that were found later, on Y₂O₃ and BaTiO₃, were missed by 0.4 to 0.6 J/m², and leave those figures nearly as they are. Only 16 of the listed crystals were compared, so the rest are unchecked, as are films of Sb, Bi and compounds.", "properties": {"work of adhesion": {"bar": "missed, with an error in a change of 0.73 J/m² where at most 0.45 was allowed, and 73% of signs right where 80% were needed", "least_change_taken_as_resolved": "0.8 J/m²"}}, "failed": {"a work of adhesion's change between two substrates": "an error in a change of 0.68 J/m², against a bar of 0.45 and 0.60 for predicting no change"}}, "warnings": ["The film is perfectly ordered, and none of its elements is let gather at a face. Its contact angle is only formal."], "work_of_adhesion_J_per_m2": 0.38, "work_to_part_J_per_m2": 0.38, "work_to_part_before_sides_relax_J_per_m2": 0.67, "work_to_part_by_PET_MAD_J_per_m2": 0.42, "given_back_as_sides_relax_J_per_m2": {"film": 0.05, "ceramic": 0.24}, "contact_angle_degrees": 138, "metal_surface_energy_J_per_m2": 1.5, "ceramic_surface_energy_mean_of_both_faces_J_per_m2": 1.27, "first_layer_above_highest_ceramic_atom_angstrom": 2.05, "first_layer_to_nearest_ceramic_atom": {"Al–F": {"least_angstrom": 2.57, "mean_angstrom": 3.18, "film_atoms": 15, "film_atoms_near_the_least": 4, "near_means_within_angstrom": 0.35}, "Al–Al": {"least_angstrom": 3.62, "mean_angstrom": 3.89, "film_atoms": 15, "film_atoms_near_the_least": 10, "near_means_within_angstrom": 0.35}, "Sc–F": {"least_angstrom": 2.12, "mean_angstrom": 2.37, "film_atoms": 5, "film_atoms_near_the_least": 4, "near_means_within_angstrom": 0.35}, "Sc–Al": {"least_angstrom": 3.49, "mean_angstrom": 3.69, "film_atoms": 5, "film_atoms_near_the_least": 4, "near_means_within_angstrom": 0.35}}, "in_the_top_angstrom_of_a_cell_of_the_bare_face": "3 F", "area_angstrom2": 138.5, "film_principal_strains": [0.0151, -0.0532], "angle_as_laid_between_film_shortest_in_plane_bond_and_face_shortest_repeat_degrees": 28.2, "k_mesh": [3, 2, 1], "electron_barrier_with_HSE06_edges_eV": 1.83, "ceramic_HSE06_gap_on_its_mesh_eV": 10.71, "barrier_range_over_the_middle_atoms_eV": 0.63, "barrier_definition": "The bulk's HSE06 conduction edge, lined up on the electrostatic potential at the slab's middle atoms, less the slab's r²SCAN+rVV10 Fermi level. The range is the span of those atoms' line-ups. That span is between single sites of a thin, relaxed slab, and isn't the mean's error. In 173 test designs the innermost atoms alone moved the mean by at most about 0.25 eV.", "bulk_HSE06_and_r2SCAN_edges_seconds_on_16_CPUs": 45, "crystals": ["AlF₃ is indexed in R-3c, with a = 4.802 Å, c = 12.491 Å, as DFT relaxed it. It started from the Crystallography Open Database's entry 1000467, which PET-MAD relaxed first.", "Al₃Sc is indexed in Pm-3m, with a = 4.079 Å, as DFT relaxed it. It started from the Materials Project's entry mp-2121, which PET-MAD relaxed first."], "structure_relaxed_by_PET_MAD": {"cell_angstrom": [[-0.568, -9.988, 0.0], [13.584, -4.994, 0.0], [0.0, 0.0, 30.462]], "elements": ["F", "F", "F", "F", "F", "F", "F", "F", "F", "F", "F", "F", "Al", "Al", "Al", "Al", "Al", "Al", "Al", "Al", "F", "F", "F", "F", "F", "F", "F", "F", "F", "F", "F", "F", "F", "F", "F", "F", "F", "F", "F", "F", "F", "F", "F", "F", "Al", "Al", "Al", "Al", "Al", "Al", "Al", "Al", "F", "F", "F", "F", "F", "F", "F", "F", "F", "F", "F", "F", "F", "F", "F", "F", "F", "F", "F", "F", "F", "F", "F", "F", "Al", "Al", "Al", "Al", "Al", "Al", "Al", "Al", "F", "F", "F", "F", "F", "F", "F", "F", "F", "F", "F", "F", "F", "F", "F", "F", "F", "F", "F", "F", "F", "F", "F", "F", "Al", "Al", "Al", "Al", "Al", "Al", "Al", "Al", "F", "F", "F", "F", "F", "F", "F", "F", "F", "F", "F", "F", "Al", "Al", "Al", "Al", "Al", "Al", "Al", "Al", "Al", "Al", "Al", "Al", "Al", "Al", "Al", "Sc", "Sc", "Sc", "Sc", "Sc", "Al", "Al", "Al", "Al", "Al", "Al", "Al", "Al", "Al", "Al", "Al", "Al", "Al", "Al", "Al", "Sc", "Sc", "Sc", "Sc", "Sc", "Al", "Al", "Al", "Al", "Al", "Al", "Al", "Al", "Al", "Al", "Al", "Al", "Al", "Al", "Al", "Sc", "Sc", "Sc", "Sc", "Sc", "Al", "Al", "Al", "Al", "Al", "Al", "Al", "Al", "Al", "Al", "Al", "Al", "Al", "Al", "Al", "Sc", "Sc", "Sc", "Sc", "Sc"], "positions_angstrom": [[2.43, -9.116, 5.5], [2.714, -4.122, 5.5], [9.364, -9.116, 5.5], [9.648, -4.122, 5.5], [0.184, -5.866, 5.5], [0.468, -0.872, 5.5], [7.118, -5.866, 5.5], [6.834, -10.86, 5.5], [4.632, -9.988, 6.392], [4.916, -4.994, 6.392], [11.566, -9.988, 6.392], [11.85, -4.994, 6.392], [6.379, -10.045, 6.85], [6.663, -5.051, 6.85], [-0.271, -5.051, 6.85], [0.013, -0.057, 6.85], [2.885, -9.931, 6.85], [3.169, -4.937, 6.85], [9.819, -9.931, 6.85], [10.103, -4.937, 6.85], [1.165, -9.989, 7.476], [1.449, -4.995, 7.476], [8.099, -9.989, 7.476], [8.383, -4.995, 7.476], [6.158, -8.458, 7.646], [6.442, -3.464, 7.646], [13.092, -8.458, 7.646], [12.808, -13.452, 7.646], [3.391, -6.525, 7.646], [3.674, -1.53, 7.646], [10.324, -6.525, 7.646], [10.041, -11.519, 7.646], [6.216, -6.025, 8.249], [5.933, -11.019, 8.249], [13.15, -6.025, 8.249], [12.866, -11.019, 8.249], [3.332, -8.957, 8.248], [3.615, -3.963, 8.248], [10.265, -8.957, 8.248], [10.549, -3.963, 8.248], [1.307, -7.491, 8.707], [1.591, -2.497, 8.707], [8.241, -7.491, 8.707], [7.957, -12.485, 8.707], [3.034, -7.464, 9.167], [3.318, -2.469, 9.167], [9.968, -7.464, 9.167], [9.684, -12.458, 9.167], [6.514, -7.519, 9.167], [6.798, -2.525, 9.167], [-0.136, -2.525, 9.167], [-0.419, -7.519, 9.167], [4.774, -7.491, 9.636], [5.058, -2.497, 9.636], [11.708, -7.491, 9.636], [11.424, -12.486, 9.636], [-0.16, -8.992, 10.129], [0.124, -3.998, 10.129], [6.774, -8.992, 10.129], [7.057, -3.998, 10.129], [2.776, -5.99, 10.129], [2.492, -10.984, 10.129], [9.709, -5.99, 10.129], [9.426, -10.984, 10.129], [2.639, -8.444, 10.683], [2.935, -3.455, 10.678], [9.587, -8.454, 10.684], [9.294, -13.428, 10.676], [-0.046, -6.526, 10.664], [0.244, -1.55, 10.678], [6.884, -6.515, 10.676], [6.613, -11.54, 10.666], [4.607, -10.008, 11.094], [4.932, -4.929, 11.203], [11.556, -9.991, 11.192], [11.843, -4.983, 11.089], [6.348, -10.014, 11.51], [6.684, -4.99, 11.575], [-0.281, -5.02, 11.575], [0.0, -0.01, 11.518], [2.874, -9.974, 11.547], [3.17, -4.982, 11.548], [9.797, -9.982, 11.564], [10.122, -4.958, 11.547], [1.153, -10.003, 12.068], [1.443, -5.015, 12.046], [8.065, -10.01, 12.063], [8.414, -4.991, 12.063], [6.027, -8.483, 12.399], [6.517, -3.488, 12.599], [13.025, -8.54, 12.644], [12.735, -13.455, 12.412], [3.518, -6.48, 12.531], [3.739, -1.505, 12.512], [10.45, -6.43, 12.569], [10.05, -11.486, 12.566], [6.318, -5.924, 13.153], [5.942, -10.892, 13.074], [13.144, -5.872, 13.071], [12.955, -10.984, 13.144], [3.258, -9.078, 13.134], [3.442, -4.105, 13.145], [10.157, -9.078, 13.143], [10.492, -4.016, 13.136], [1.388, -7.366, 13.434], [1.535, -2.562, 13.428], [8.263, -7.425, 13.17], [7.943, -12.601, 13.762], [3.126, -7.499, 13.899], [3.299, -2.502, 13.876], [9.929, -7.494, 13.864], [9.766, -12.449, 13.997], [6.561, -7.578, 13.776], [6.735, -2.377, 13.969], [-0.198, -2.368, 13.921], [-0.359, -7.623, 13.855], [4.863, -7.526, 14.375], [5.025, -2.751, 14.339], [11.654, -7.532, 14.441], [11.524, -12.555, 14.461], [2.774, -6.926, 15.462], [3.003, -1.577, 15.232], [9.335, -6.93, 15.354], [9.54, -11.457, 15.338], [0.081, -8.826, 14.928], [0.286, -2.107, 15.526], [7.069, -8.624, 14.976], [6.896, -1.893, 15.589], [15.251, -14.433, 17.826], [12.198, -19.476, 17.788], [9.737, -14.432, 17.782], [20.253, -24.407, 17.824], [17.757, -19.424, 17.768], [12.491, -14.391, 17.85], [9.459, -19.373, 17.862], [20.532, -19.43, 17.811], [18.053, -14.399, 17.812], [14.993, -19.377, 17.844], [13.374, -21.977, 17.836], [10.939, -16.969, 17.918], [8.435, -12.017, 17.926], [18.976, -21.934, 17.82], [16.495, -16.956, 17.832], [13.698, -16.928, 17.716], [11.186, -11.923, 17.807], [8.19, -16.92, 17.659], [19.288, -16.919, 17.747], [16.174, -21.91, 17.698], [15.079, -17.786, 20.181], [12.594, -12.793, 20.194], [9.529, -17.779, 20.186], [20.616, -17.796, 20.2], [17.574, -22.777, 20.162], [12.311, -17.794, 20.183], [9.815, -12.816, 20.202], [20.348, -22.785, 20.156], [17.849, -17.798, 20.173], [15.366, -12.804, 20.169], [13.844, -15.285, 20.18], [10.795, -20.262, 20.189], [8.292, -15.288, 20.154], [19.392, -15.272, 20.176], [16.333, -20.274, 20.16], [13.561, -20.289, 20.286], [11.068, -15.292, 20.301], [8.584, -10.309, 20.28], [19.099, -20.286, 20.288], [16.618, -15.297, 20.276], [12.421, -16.138, 22.606], [9.931, -11.143, 22.606], [20.458, -21.132, 22.606], [17.968, -16.138, 22.606], [14.911, -21.132, 22.606], [15.195, -16.138, 22.606], [12.137, -21.132, 22.606], [9.648, -16.138, 22.606], [20.742, -16.138, 22.606], [17.684, -21.132, 22.606], [13.666, -18.635, 22.606], [11.176, -13.64, 22.606], [8.119, -18.635, 22.606], [19.213, -18.635, 22.606], [16.723, -13.64, 22.606], [13.95, -13.64, 22.606], [10.892, -18.635, 22.606], [8.403, -13.64, 22.606], [18.929, -23.629, 22.606], [16.44, -18.635, 22.606], [15.289, -14.473, 24.962], [12.232, -19.467, 24.962], [9.742, -14.473, 24.962], [20.269, -24.461, 24.962], [17.779, -19.467, 24.962], [12.516, -14.473, 24.962], [9.458, -19.467, 24.962], [20.552, -19.467, 24.962], [18.063, -14.473, 24.962], [15.006, -19.467, 24.962], [13.477, -21.964, 24.962], [10.987, -16.97, 24.962], [8.497, -11.976, 24.962], [19.024, -21.964, 24.962], [16.534, -16.97, 24.962], [13.761, -16.97, 24.962], [11.271, -11.976, 24.962], [8.214, -16.97, 24.962], [19.308, -16.97, 24.962], [16.25, -21.964, 24.962]]}, "structure_relaxed_by_DFT": {"cell_angstrom": [[-0.568, -9.988, 0.0], [13.584, -4.994, 0.0], [0.0, 0.0, 30.462]], "elements": ["F", "F", "F", "F", "F", "F", "F", "F", "F", "F", "F", "F", "Al", "Al", "Al", "Al", "Al", "Al", "Al", "Al", "F", "F", "F", "F", "F", "F", "F", "F", "F", "F", "F", "F", "F", "F", "F", "F", "F", "F", "F", "F", "F", "F", "F", "F", "Al", "Al", "Al", "Al", "Al", "Al", "Al", "Al", "F", "F", "F", "F", "F", "F", "F", "F", "F", "F", "F", "F", "F", "F", "F", "F", "F", "F", "F", "F", "F", "F", "F", "F", "Al", "Al", "Al", "Al", "Al", "Al", "Al", "Al", "F", "F", "F", "F", "F", "F", "F", "F", "F", "F", "F", "F", "F", "F", "F", "F", "F", "F", "F", "F", "F", "F", "F", "F", "Al", "Al", "Al", "Al", "Al", "Al", "Al", "Al", "F", "F", "F", "F", "F", "F", "F", "F", "F", "F", "F", "F", "Al", "Al", "Al", "Al", "Al", "Al", "Al", "Al", "Al", "Al", "Al", "Al", "Al", "Al", "Al", "Sc", "Sc", "Sc", "Sc", "Sc", "Al", "Al", "Al", "Al", "Al", "Al", "Al", "Al", "Al", "Al", "Al", "Al", "Al", "Al", "Al", "Sc", "Sc", "Sc", "Sc", "Sc", "Al", "Al", "Al", "Al", "Al", "Al", "Al", "Al", "Al", "Al", "Al", "Al", "Al", "Al", "Al", "Sc", "Sc", "Sc", "Sc", "Sc", "Al", "Al", "Al", "Al", "Al", "Al", "Al", "Al", "Al", "Al", "Al", "Al", "Al", "Al", "Al", "Sc", "Sc", "Sc", "Sc", "Sc"], "positions_angstrom": [[2.43, -9.116, 5.5], [2.714, -4.122, 5.5], [9.364, -9.116, 5.5], [9.648, -4.122, 5.5], [0.184, -5.866, 5.5], [0.468, -0.872, 5.5], [7.118, -5.866, 5.5], [6.834, -10.86, 5.5], [4.632, -9.988, 6.392], [4.916, -4.994, 6.392], [11.566, -9.988, 6.392], [11.85, -4.994, 6.392], [6.379, -10.045, 6.85], [6.663, -5.051, 6.85], [-0.271, -5.051, 6.85], [0.013, -0.057, 6.85], [2.885, -9.931, 6.85], [3.169, -4.937, 6.85], [9.819, -9.931, 6.85], [10.103, -4.937, 6.85], [1.165, -9.989, 7.476], [1.449, -4.995, 7.476], [8.099, -9.989, 7.476], [8.383, -4.995, 7.476], [6.158, -8.458, 7.646], [6.442, -3.464, 7.646], [13.092, -8.458, 7.646], [12.808, -13.452, 7.646], [3.391, -6.525, 7.646], [3.674, -1.53, 7.646], [10.324, -6.525, 7.646], [10.041, -11.519, 7.646], [6.216, -6.025, 8.249], [5.933, -11.019, 8.249], [13.15, -6.025, 8.249], [12.866, -11.019, 8.249], [3.332, -8.957, 8.248], [3.615, -3.963, 8.248], [10.265, -8.957, 8.248], [10.549, -3.963, 8.248], [1.307, -7.491, 8.707], [1.591, -2.497, 8.707], [8.241, -7.491, 8.707], [7.957, -12.485, 8.707], [3.034, -7.464, 9.167], [3.318, -2.469, 9.167], [9.968, -7.464, 9.167], [9.684, -12.458, 9.167], [6.514, -7.519, 9.167], [6.798, -2.525, 9.167], [-0.136, -2.525, 9.167], [-0.419, -7.519, 9.167], [4.774, -7.491, 9.636], [5.058, -2.497, 9.636], [11.708, -7.491, 9.636], [11.424, -12.486, 9.636], [-0.16, -8.992, 10.129], [0.124, -3.998, 10.129], [6.774, -8.992, 10.129], [7.057, -3.998, 10.129], [2.776, -5.99, 10.129], [2.492, -10.984, 10.129], [9.709, -5.99, 10.129], [9.426, -10.984, 10.129], [2.639, -8.469, 10.634], [2.946, -3.494, 10.629], [9.606, -8.492, 10.644], [9.282, -13.451, 10.628], [-0.037, -6.508, 10.623], [0.245, -1.502, 10.612], [6.895, -6.506, 10.632], [6.625, -11.511, 10.605], [4.608, -9.996, 11.06], [4.933, -4.989, 11.163], [11.565, -10.026, 11.191], [11.843, -4.944, 11.074], [6.347, -10.012, 11.53], [6.674, -5.02, 11.614], [-0.275, -5.04, 11.625], [-0.003, 0.014, 11.563], [2.886, -9.978, 11.58], [3.184, -5.0, 11.588], [9.804, -10.015, 11.602], [10.131, -4.936, 11.588], [1.159, -10.008, 12.048], [1.457, -5.022, 12.027], [8.067, -10.006, 12.033], [8.408, -4.999, 12.041], [6.066, -8.501, 12.414], [6.46, -3.541, 12.61], [13.046, -8.564, 12.647], [12.774, -13.443, 12.46], [3.453, -6.516, 12.532], [3.716, -1.55, 12.447], [10.452, -6.436, 12.527], [9.973, -11.546, 12.511], [6.312, -6.005, 13.114], [5.931, -11.001, 12.953], [13.152, -5.992, 12.96], [13.023, -11.03, 13.116], [3.258, -9.039, 13.078], [3.502, -4.062, 13.084], [10.184, -9.063, 13.096], [10.487, -3.986, 13.109], [1.373, -7.496, 13.714], [1.541, -2.726, 13.588], [8.276, -7.465, 13.174], [7.88, -12.763, 13.826], [3.142, -7.494, 13.988], [3.307, -2.477, 13.899], [9.95, -7.491, 13.839], [9.681, -12.426, 14.064], [6.592, -7.629, 13.863], [6.718, -2.405, 13.996], [-0.189, -2.402, 13.977], [-0.42, -7.62, 14.018], [4.879, -7.664, 14.366], [5.015, -2.737, 14.371], [11.66, -7.543, 14.407], [11.432, -12.385, 14.437], [3.026, -6.292, 15.184], [3.061, -1.191, 14.928], [9.38, -6.644, 15.179], [9.331, -11.051, 14.964], [-0.262, -9.06, 14.854], [0.267, -1.578, 15.377], [7.146, -8.868, 14.842], [6.862, -1.458, 15.394], [15.478, -14.077, 17.401], [12.388, -19.152, 17.31], [9.941, -14.096, 17.267], [20.417, -24.049, 17.389], [17.946, -19.07, 17.419], [12.733, -13.991, 17.509], [9.642, -19.05, 17.503], [20.708, -19.081, 17.417], [18.234, -14.024, 17.489], [15.176, -18.998, 17.483], [13.551, -21.648, 17.403], [11.082, -16.706, 17.64], [8.615, -11.71, 17.579], [19.169, -21.584, 17.393], [16.653, -16.641, 17.549], [13.853, -16.581, 17.422], [11.387, -11.597, 17.507], [8.371, -16.589, 17.366], [19.451, -16.578, 17.482], [16.362, -21.536, 17.345], [15.251, -17.454, 19.862], [12.782, -12.45, 19.861], [9.688, -17.448, 19.874], [20.795, -17.467, 19.879], [17.757, -22.433, 19.815], [12.47, -17.478, 19.862], [9.984, -12.489, 19.856], [20.498, -22.466, 19.809], [18.004, -17.482, 19.868], [15.528, -12.481, 19.806], [14.034, -14.927, 19.859], [10.965, -19.906, 19.847], [8.483, -14.915, 19.8], [19.568, -14.92, 19.863], [16.515, -19.922, 19.822], [13.738, -19.959, 19.889], [11.262, -14.952, 19.899], [8.75, -9.98, 19.908], [19.289, -19.953, 19.921], [16.803, -14.956, 19.932], [12.596, -15.8, 22.261], [10.106, -10.806, 22.261], [20.632, -20.794, 22.261], [18.143, -15.8, 22.261], [15.085, -20.794, 22.261], [15.369, -15.8, 22.261], [12.312, -20.794, 22.261], [9.822, -15.8, 22.261], [20.916, -15.8, 22.261], [17.859, -20.794, 22.261], [13.84, -18.297, 22.261], [11.351, -13.303, 22.261], [8.294, -18.297, 22.261], [19.388, -18.297, 22.261], [16.898, -13.303, 22.261], [14.124, -13.303, 22.261], [11.067, -18.297, 22.261], [8.577, -13.303, 22.261], [19.104, -23.291, 22.261], [16.614, -18.297, 22.261], [15.464, -14.135, 24.617], [12.406, -19.129, 24.617], [9.917, -14.135, 24.617], [20.443, -24.123, 24.617], [17.953, -19.129, 24.617], [12.69, -14.135, 24.617], [9.633, -19.129, 24.617], [20.727, -19.129, 24.617], [18.237, -14.135, 24.617], [15.18, -19.129, 24.617], [13.651, -21.626, 24.617], [11.162, -16.632, 24.617], [8.672, -11.638, 24.617], [19.198, -21.626, 24.617], [16.709, -16.632, 24.617], [13.935, -16.632, 24.617], [11.445, -11.638, 24.617], [8.388, -16.632, 24.617], [19.482, -16.632, 24.617], [16.425, -21.626, 24.617]]}, "run_times": ["search of a film's placings with PET-MAD (208 atoms): 235 s on 16 vCPUs (Intel Xeon).", "r²SCAN+rVV10 relaxation of a slab, 5 runs (80 to 208 atoms): 82 to 1,471 s each on 16 vCPUs (AMD EPYC, Intel Xeon).", "r²SCAN+rVV10 levels of a slab (208 atoms): 132 s on 16 vCPUs (Intel Xeon)."]}